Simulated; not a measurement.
{"formula": "LaY2Mg3Rh2Pt", "space_group": "Amm2", "property": "orbital make-up of the electronic states", "method": {"name": "r²SCAN, with Löwdin's projections of the states", "program": "our DFT code", "known_error": "In our tests on 61 crystals, our DFT code and VASP agreed within 0.05 eV on a centre and 1 point on a share nine times in ten, but another choice of orbitals often changes a share by 10 to 60% of itself, and typically moves a centre by 0.1 eV, or by 0.3 for an early metal's d and 0.7 for a metal's p."}, "notes": ["Our DFT code projects the states on free atoms' orbitals, made orthogonal by Löwdin's method, and our own script averages over energy, so counts and shares are approximate.", "A shell's centre is the mean energy of the middle 80% of its filled states, over all its element's atoms, and its marks are the means around their 10% and 90% points. Its count includes its share of the bonds, so a formally empty shell has one too.", "Energies are from the Fermi level, and states are counted down to −12 eV, or −17 for La 5d and Y 4d. A shell may have gaps between its marks, so its centre is a mean and needn't be a level. Weight in a distant band can pull a mark far out, and the centre too.", "Densities of states are of both spins, and are converged to about 5%, except beside narrow peaks and in dips. Those at the Fermi level are averaged over about 0.1 eV, so beside a steep edge they take in its tail.", "The rest of the states lies in shells that aren't named, such as most elements' outer s, or in no orbital, as between the atoms. Most metals' empty p shells aren't projected on, so their neighbours' counts and shares take in part of that weight.", "The d shells of La and Y are wide enough to take in part of the neighbours' states, so their weight in the filled states and at the Fermi level can be too high.", "The f shell of La is empty in the free atom, so its count is mixed in from other states, and its weight in the filled states and at the Fermi level depends much on the projection.", "These states are calculated without spin–orbit coupling, which would split Pt 5d."], "structure": {"cell": {"a": 4.057, "b": 12.666, "c": 7.511}, "sites": [["La", "2a", 0, 0, 0], ["Y", "4d", 0, 0.207, 0.3745], ["Mg", "2b", 0.5, 0, 0.3425], ["Mg", "4e", 0.5, 0.1244, 0.6958], ["Rh", "4e", 0.5, 0.1668, 0.0763], ["Pt", "2a", 0, 0, 0.5717]], "relaxed_in": "r²SCAN", "starting_structure": "a calculated one from the Open Quantum Materials Database"}, "values": {"filled_shells": {"La 5d": {"electrons_per_atom": 2.5, "centre_eV": -2.29, "lower_mark_eV": -4.0, "upper_mark_eV": -0.4}, "La 4f": {"electrons_per_atom": 0.2, "centre_eV": -1.76, "lower_mark_eV": -3.1, "upper_mark_eV": -0.2}, "Y 4d": {"electrons_per_atom": 2.1, "centre_eV": -2.18, "lower_mark_eV": -4.0, "upper_mark_eV": -0.3}, "Rh 4d": {"electrons_per_atom": 8.6, "centre_eV": -2.3, "lower_mark_eV": -3.0, "upper_mark_eV": -1.5}, "Pt 5d": {"electrons_per_atom": 9.3, "centre_eV": -3.57, "lower_mark_eV": -4.3, "upper_mark_eV": -2.6}}, "states_at_the_fermi_level_per_eV_per_atom": 0.58, "mean_states_per_eV_per_atom_in_ranges_from_the_fermi_level": {"−1.5 to 0 eV": 0.45, "−0.3 to 0 eV": 0.54, "0 to 0.3 eV": 0.6, "0 to 1.5 eV": 0.67}, "shares_at_the_fermi_level_percent": {"Y 4d": 33, "La 5d": 17, "Rh 4d": 11, "Pt 5d": 2, "La 4f": 2, "the rest": 35}, "states_at_the_fermi_level_per_eV_per_atom_of_its_element": {"La 5d": 0.88, "La 4f": 0.11, "Y 4d": 0.86, "Rh 4d": 0.3, "Pt 5d": 0.12}}, "ground_state": {"method": "r²SCAN", "program": "our DFT code", "energy_above_hull_meV_per_atom": 8, "magnetic_order": "none"}, "notes_on_the_results": {"notes": ["Within 1.5 eV of the Fermi level the density of states, per eV and atom and averaged over about 0.1 eV, is highest (0.77) at +0.50 eV. Within 1.5 eV of the Fermi level it is lowest (0.25) at −1.25 eV."]}, "run_times": {"this_property": ["Our DFT code, r²SCAN single point with density of states (9 atoms, 324 k-points, 1,600-point k-mesh for the density of states): 35 s on 16 vCPUs (AMD EPYC)."]}}